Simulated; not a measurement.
{"series": "Core levels after adsorption of ZnEt2 on bare oxides", "what_changes": "the oxide", "about": "These values are gathered from the members' own records, and the series may have further members that aren't given here. A pair of members is compared in the methods that have both. The methods disagree on it if two put it in opposite orders, each by more than any stated margin, and it's otherwise too close to tell if one is within that margin. Signs are counted likewise. A percentage is null where the mean size is within the margin. Agreement between methods doesn't show that they're right.", "quantities": [{"quantity": "Zn 2p3/2 binding energy from the clean face's vacuum level, in eV", "methods_and_checks": ["Plane-wave PAW DFT in VASP 6.6.1, as the difference of total energies with and without a core hole, corrected on a surface for the hole's periodic images. Each functional takes the same structure, which r²SCAN+rVV10 in our DFT code relaxed, mostly from a learned potential's proposal. Each element's binding energies are tied to one measured line, so the functionals' agreement on their size shows little, and it's their changes between members that test them. The runs have a frozen core, and on our test molecules r²SCAN's 2p shifts of Al, Si, P and S were on average 6 to 7% larger than all-electron PySCF's, by up to 0.6 eV, and some metals' were off by as large a share or more. A small shift whose initial- and final-state parts nearly cancel can be off by a larger one. A member with unlike atoms of an element gives the sort that its note names. Unless the quantity names an element, that atom can be of another element from one member to the next, as the one that binds comes first. Outside metals each face has its own zero, its vacuum level, so a change of binding energy between faces includes that of their potentials, and spectra wouldn't show it as it stands. Members can differ in their site and coverage, and their own records have the known errors."], "members": [{"member": "bare MgO(100)", "note": "2p3/2 of Zn in ZnEt2, bonded to 2 C, and to O of the surface; its sort is unchecked against measurements", "r²SCAN": 1026.21, "HSE06": 1026.19, "PBEsol": 1026.16}, {"member": "bare α-Al₂O₃(0001)", "note": "2p3/2 of Zn in ZnEt2, bonded to 2 C, and to O and Al of the surface; its sort is unchecked against measurements", "r²SCAN": 1027.72, "HSE06": 1027.79, "PBEsol": 1027.6}, {"member": "bare monoclinic ZrO₂(-111)", "note": "2p3/2 of Zn in ZnEt2, bonded to 2 C, and to 2 O of the surface; its sort is unchecked against measurements", "r²SCAN": 1026.22, "HSE06": 1026.23, "PBEsol": 1026.19}, {"member": "bare monoclinic HfO₂(-111)", "note": "2p3/2 of Zn in ZnEt2, bonded to 2 C, and to 2 O of the surface; its sort is unchecked against measurements", "r²SCAN": 1026.39, "HSE06": 1026.39, "PBEsol": 1026.35}], "agreement": {"margin": 0.1, "all methods": {"on_each_member's_sign": {"agree": 4, "disagree": 0}, "on_each_pair's_order": {"agree": 5, "disagree": 0, "too_close_to_tell": 1}}, "HSE06 against r²SCAN": {"on_each_member's_sign": {"agree": 4, "disagree": 0}, "on_each_pair's_order": {"agree": 5, "disagree": 0, "too_close_to_tell": 1}, "mean_difference": 0.015, "mean_absolute_difference_as_percent_of_the_mean_size": 0.0, "mean_absolute_difference_in_changes_between_members_as_percent_of_their_mean_size": 6.0}, "PBEsol against r²SCAN": {"on_each_member's_sign": {"agree": 4, "disagree": 0}, "on_each_pair's_order": {"agree": 5, "disagree": 0, "too_close_to_tell": 1}, "mean_difference": -0.06, "mean_absolute_difference_as_percent_of_the_mean_size": 0.0, "mean_absolute_difference_in_changes_between_members_as_percent_of_their_mean_size": 6.0}}}, {"quantity": "shift from free ZnEt2's Zn bonded to 2 C, in eV", "methods_and_checks": ["Plane-wave PAW DFT in VASP 6.6.1, as the difference of total energies with and without a core hole, corrected on a surface for the hole's periodic images. Each functional takes the same structure, which r²SCAN+rVV10 in our DFT code relaxed, mostly from a learned potential's proposal. Each element's binding energies are tied to one measured line, so the functionals' agreement on their size shows little, and it's their changes between members that test them. The runs have a frozen core, and on our test molecules r²SCAN's 2p shifts of Al, Si, P and S were on average 6 to 7% larger than all-electron PySCF's, by up to 0.6 eV, and some metals' were off by as large a share or more. A small shift whose initial- and final-state parts nearly cancel can be off by a larger one. A member with unlike atoms of an element gives the sort that its note names. Unless the quantity names an element, that atom can be of another element from one member to the next, as the one that binds comes first. Outside metals each face has its own zero, its vacuum level, so a change of binding energy between faces includes that of their potentials, and spectra wouldn't show it as it stands. Members can differ in their site and coverage, and their own records have the known errors."], "members": [{"member": "bare MgO(100)", "note": "2p3/2 of Zn in ZnEt2, bonded to 2 C, and to O of the surface; counted from free ZnEt2's Zn bonded to 2 C; its sort is unchecked against measurements", "r²SCAN": -2.2, "HSE06": -2.22, "PBEsol": -2.21}, {"member": "bare α-Al₂O₃(0001)", "note": "2p3/2 of Zn in ZnEt2, bonded to 2 C, and to O and Al of the surface; counted from free ZnEt2's Zn bonded to 2 C; its sort is unchecked against measurements", "r²SCAN": -0.69, "HSE06": -0.62, "PBEsol": -0.77}, {"member": "bare monoclinic ZrO₂(-111)", "note": "2p3/2 of Zn in ZnEt2, bonded to 2 C, and to 2 O of the surface; counted from free ZnEt2's Zn bonded to 2 C; its sort is unchecked against measurements", "r²SCAN": -2.2, "HSE06": -2.18, "PBEsol": -2.18}, {"member": "bare monoclinic HfO₂(-111)", "note": "2p3/2 of Zn in ZnEt2, bonded to 2 C, and to 2 O of the surface; counted from free ZnEt2's Zn bonded to 2 C; its sort is unchecked against measurements", "r²SCAN": -2.03, "HSE06": -2.02, "PBEsol": -2.02}], "agreement": {"margin": 0.1, "all methods": {"on_each_member's_sign": {"agree": 4, "disagree": 0}, "on_each_pair's_order": {"agree": 5, "disagree": 0, "too_close_to_tell": 1}}, "HSE06 against r²SCAN": {"on_each_member's_sign": {"agree": 4, "disagree": 0}, "on_each_pair's_order": {"agree": 5, "disagree": 0, "too_close_to_tell": 1}, "mean_difference": 0.02, "mean_absolute_difference_as_percent_of_the_mean_size": 1.7, "mean_absolute_difference_in_changes_between_members_as_percent_of_their_mean_size": 6.0}, "PBEsol against r²SCAN": {"on_each_member's_sign": {"agree": 4, "disagree": 0}, "on_each_pair's_order": {"agree": 5, "disagree": 0, "too_close_to_tell": 1}, "mean_difference": -0.015, "mean_absolute_difference_as_percent_of_the_mean_size": 1.7, "mean_absolute_difference_in_changes_between_members_as_percent_of_their_mean_size": 6.8}}}, {"quantity": "C 1s binding energy from the clean face's vacuum level, in eV", "methods_and_checks": ["Plane-wave PAW DFT in VASP 6.6.1, as the difference of total energies with and without a core hole, corrected on a surface for the hole's periodic images. Each functional takes the same structure, which r²SCAN+rVV10 in our DFT code relaxed, mostly from a learned potential's proposal. Each element's binding energies are tied to one measured line, so the functionals' agreement on their size shows little, and it's their changes between members that test them. The runs have a frozen core, and on our test molecules r²SCAN's 2p shifts of Al, Si, P and S were on average 6 to 7% larger than all-electron PySCF's, by up to 0.6 eV, and some metals' were off by as large a share or more. A small shift whose initial- and final-state parts nearly cancel can be off by a larger one. A member with unlike atoms of an element gives the sort that its note names. Unless the quantity names an element, that atom can be of another element from one member to the next, as the one that binds comes first. Outside metals each face has its own zero, its vacuum level, so a change of binding energy between faces includes that of their potentials, and spectra wouldn't show it as it stands. Members can differ in their site and coverage, and their own records have the known errors."], "members": [{"member": "bare MgO(100)", "note": "1s of C in ZnEt2, bonded to 2 H, C and Zn; its sort is unchecked against measurements", "r²SCAN": 288.07, "HSE06": 288.06, "PBEsol": 288.21}, {"member": "bare α-Al₂O₃(0001)", "note": "1s of C in ZnEt2, bonded to 2 H, C and Zn, and to Al of the surface; the mean of 1 at 289.68 and 1 at 290.05 in r²SCAN; its sort is unchecked against measurements", "r²SCAN": 289.86, "HSE06": 289.91, "PBEsol": 289.99}, {"member": "bare monoclinic ZrO₂(-111)", "note": "1s of C in ZnEt2, bonded to 2 H, C and Zn, and to Zr of the surface; its sort is unchecked against measurements", "r²SCAN": 288.52, "HSE06": 288.56, "PBEsol": 288.68}, {"member": "bare monoclinic HfO₂(-111)", "note": "1s of C in ZnEt2, bonded to 2 H, C and Zn, and to Hf of the surface; its sort is unchecked against measurements", "r²SCAN": 288.66, "HSE06": 288.69, "PBEsol": 288.81}], "agreement": {"margin": 0.1, "all methods": {"on_each_member's_sign": {"agree": 4, "disagree": 0}, "on_each_pair's_order": {"agree": 6, "disagree": 0}}, "HSE06 against r²SCAN": {"on_each_member's_sign": {"agree": 4, "disagree": 0}, "on_each_pair's_order": {"agree": 6, "disagree": 0}, "mean_difference": 0.0275, "mean_absolute_difference_as_percent_of_the_mean_size": 0.0, "mean_absolute_difference_in_changes_between_members_as_percent_of_their_mean_size": 3.4}, "PBEsol against r²SCAN": {"on_each_member's_sign": {"agree": 4, "disagree": 0}, "on_each_pair's_order": {"agree": 6, "disagree": 0}, "mean_difference": 0.145, "mean_absolute_difference_as_percent_of_the_mean_size": 0.1, "mean_absolute_difference_in_changes_between_members_as_percent_of_their_mean_size": 1.8}}}, {"quantity": "shift from free ZnEt2's C bonded to 2 H, C and Zn, in eV", "methods_and_checks": ["Plane-wave PAW DFT in VASP 6.6.1, as the difference of total energies with and without a core hole, corrected on a surface for the hole's periodic images. Each functional takes the same structure, which r²SCAN+rVV10 in our DFT code relaxed, mostly from a learned potential's proposal. Each element's binding energies are tied to one measured line, so the functionals' agreement on their size shows little, and it's their changes between members that test them. The runs have a frozen core, and on our test molecules r²SCAN's 2p shifts of Al, Si, P and S were on average 6 to 7% larger than all-electron PySCF's, by up to 0.6 eV, and some metals' were off by as large a share or more. A small shift whose initial- and final-state parts nearly cancel can be off by a larger one. A member with unlike atoms of an element gives the sort that its note names. Unless the quantity names an element, that atom can be of another element from one member to the next, as the one that binds comes first. Outside metals each face has its own zero, its vacuum level, so a change of binding energy between faces includes that of their potentials, and spectra wouldn't show it as it stands. Members can differ in their site and coverage, and their own records have the known errors."], "members": [{"member": "bare MgO(100)", "note": "1s of C in ZnEt2, bonded to 2 H, C and Zn; counted from free ZnEt2's C bonded to 2 H, C and Zn; its sort is unchecked against measurements", "r²SCAN": -1.39, "HSE06": -1.4, "PBEsol": -1.41}, {"member": "bare α-Al₂O₃(0001)", "note": "1s of C in ZnEt2, bonded to 2 H, C and Zn, and to Al of the surface; the mean of 1 at 0.22 and 1 at 0.60 in r²SCAN; counted from free ZnEt2's C bonded to 2 H, C and Zn; its sort is unchecked against measurements", "r²SCAN": 0.41, "HSE06": 0.44, "PBEsol": 0.37}, {"member": "bare monoclinic ZrO₂(-111)", "note": "1s of C in ZnEt2, bonded to 2 H, C and Zn, and to Zr of the surface; counted from free ZnEt2's C bonded to 2 H, C and Zn; its sort is unchecked against measurements", "r²SCAN": -0.93, "HSE06": -0.91, "PBEsol": -0.94}, {"member": "bare monoclinic HfO₂(-111)", "note": "1s of C in ZnEt2, bonded to 2 H, C and Zn, and to Hf of the surface; counted from free ZnEt2's C bonded to 2 H, C and Zn; its sort is unchecked against measurements", "r²SCAN": -0.79, "HSE06": -0.78, "PBEsol": -0.81}], "agreement": {"margin": 0.1, "all methods": {"on_each_member's_sign": {"agree": 4, "disagree": 0}, "on_each_pair's_order": {"agree": 6, "disagree": 0}}, "HSE06 against r²SCAN": {"on_each_member's_sign": {"agree": 4, "disagree": 0}, "on_each_pair's_order": {"agree": 6, "disagree": 0}, "mean_difference": 0.0125, "mean_absolute_difference_as_percent_of_the_mean_size": 2.0, "mean_absolute_difference_in_changes_between_members_as_percent_of_their_mean_size": 2.3}, "PBEsol against r²SCAN": {"on_each_member's_sign": {"agree": 4, "disagree": 0}, "on_each_pair's_order": {"agree": 6, "disagree": 0}, "mean_difference": -0.0225, "mean_absolute_difference_as_percent_of_the_mean_size": 2.6, "mean_absolute_difference_in_changes_between_members_as_percent_of_their_mean_size": 1.6}}}, {"quantity": "shift from free ZnEt2's C bonded to 3 H and C, in eV", "methods_and_checks": ["Plane-wave PAW DFT in VASP 6.6.1, as the difference of total energies with and without a core hole, corrected on a surface for the hole's periodic images. Each functional takes the same structure, which r²SCAN+rVV10 in our DFT code relaxed, mostly from a learned potential's proposal. Each element's binding energies are tied to one measured line, so the functionals' agreement on their size shows little, and it's their changes between members that test them. The runs have a frozen core, and on our test molecules r²SCAN's 2p shifts of Al, Si, P and S were on average 6 to 7% larger than all-electron PySCF's, by up to 0.6 eV, and some metals' were off by as large a share or more. A small shift whose initial- and final-state parts nearly cancel can be off by a larger one. A member with unlike atoms of an element gives the sort that its note names. Unless the quantity names an element, that atom can be of another element from one member to the next, as the one that binds comes first. Outside metals each face has its own zero, its vacuum level, so a change of binding energy between faces includes that of their potentials, and spectra wouldn't show it as it stands. Members can differ in their site and coverage, and their own records have the known errors."], "members": [{"member": "bare MgO(100)", "note": "1s of C in ZnEt2, bonded to 3 H and C; counted from free ZnEt2's C bonded to 3 H and C; its sort is unchecked against measurements", "r²SCAN": -1.33, "HSE06": -1.34, "PBEsol": -1.36}, {"member": "bare α-Al₂O₃(0001)", "note": "1s of C in ZnEt2, bonded to 3 H and C; counted from free ZnEt2's C bonded to 3 H and C; its sort is unchecked against measurements", "r²SCAN": -0.2, "HSE06": -0.18, "PBEsol": -0.25}, {"member": "bare monoclinic ZrO₂(-111)", "note": "1s of C in ZnEt2, bonded to 3 H and C; counted from free ZnEt2's C bonded to 3 H and C; its sort is unchecked against measurements", "r²SCAN": -0.68, "HSE06": -0.65, "PBEsol": -0.73}, {"member": "bare monoclinic HfO₂(-111)", "note": "1s of C in ZnEt2, bonded to 3 H and C; counted from free ZnEt2's C bonded to 3 H and C; its sort is unchecked against measurements", "r²SCAN": -0.58, "HSE06": -0.57, "PBEsol": -0.64}], "agreement": {"margin": 0.1, "all methods": {"on_each_member's_sign": {"agree": 4, "disagree": 0}, "on_each_pair's_order": {"agree": 5, "disagree": 0, "too_close_to_tell": 1}}, "HSE06 against r²SCAN": {"on_each_member's_sign": {"agree": 4, "disagree": 0}, "on_each_pair's_order": {"agree": 5, "disagree": 0, "too_close_to_tell": 1}, "mean_difference": 0.0125, "mean_absolute_difference_as_percent_of_the_mean_size": 2.5, "mean_absolute_difference_in_changes_between_members_as_percent_of_their_mean_size": 3.7}, "PBEsol against r²SCAN": {"on_each_member's_sign": {"agree": 4, "disagree": 0}, "on_each_pair's_order": {"agree": 5, "disagree": 0, "too_close_to_tell": 1}, "mean_difference": -0.0475, "mean_absolute_difference_as_percent_of_the_mean_size": 6.8, "mean_absolute_difference_in_changes_between_members_as_percent_of_their_mean_size": 2.6}}}, {"quantity": "shift from the substrate's own line, of a surface atom that the species has changed, in eV", "methods_and_checks": ["Plane-wave PAW DFT in VASP 6.6.1, as the difference of total energies with and without a core hole, corrected on a surface for the hole's periodic images. Each functional takes the same structure, which r²SCAN+rVV10 in our DFT code relaxed, mostly from a learned potential's proposal. Each element's binding energies are tied to one measured line, so the functionals' agreement on their size shows little, and it's their changes between members that test them. The runs have a frozen core, and on our test molecules r²SCAN's 2p shifts of Al, Si, P and S were on average 6 to 7% larger than all-electron PySCF's, by up to 0.6 eV, and some metals' were off by as large a share or more. A small shift whose initial- and final-state parts nearly cancel can be off by a larger one. A member with unlike atoms of an element gives the sort that its note names. Unless the quantity names an element, that atom can be of another element from one member to the next, as the one that binds comes first. Outside metals each face has its own zero, its vacuum level, so a change of binding energy between faces includes that of their potentials, and spectra wouldn't show it as it stands. Members can differ in their site and coverage, and their own records have the known errors."], "members": [{"member": "bare MgO(100)", "note": "1s of surface O bonded to 5 Mg, and to Zn of the species; its sort is unchecked against measurements", "r²SCAN": 0.2, "HSE06": 0.25, "PBEsol": 0.19}, {"member": "bare α-Al₂O₃(0001)", "note": "2p3/2 of surface Al bonded to 3 O, and to C of the species; its sort is unchecked against measurements", "r²SCAN": -0.11, "HSE06": -0.05, "PBEsol": 0.0}, {"member": "bare monoclinic ZrO₂(-111)", "note": "3d5/2 of surface Zr bonded to 6 O, and to C of the species; its sort is unchecked against measurements", "r²SCAN": -0.03, "HSE06": -0.02, "PBEsol": -0.05}, {"member": "bare monoclinic HfO₂(-111)", "note": "4f7/2 of surface Hf bonded to 6 O, and to C of the species; its sort is unchecked against measurements", "r²SCAN": 0.02, "HSE06": 0.04, "PBEsol": 0.01}], "agreement": {"margin": 0.1, "all methods": {"on_each_member's_sign": {"agree": 1, "disagree": 0, "too_close_to_tell": 3}, "on_each_pair's_order": {"agree": 3, "disagree": 0, "too_close_to_tell": 3}}, "HSE06 against r²SCAN": {"on_each_member's_sign": {"agree": 1, "disagree": 0, "too_close_to_tell": 3}, "on_each_pair's_order": {"agree": 3, "disagree": 0, "too_close_to_tell": 3}, "mean_difference": 0.035, "mean_absolute_difference_as_percent_of_the_mean_size": null, "mean_absolute_difference_in_changes_between_members_as_percent_of_their_mean_size": 18.4}, "PBEsol against r²SCAN": {"on_each_member's_sign": {"agree": 1, "disagree": 0, "too_close_to_tell": 3}, "on_each_pair's_order": {"agree": 3, "disagree": 0, "too_close_to_tell": 3}, "mean_difference": 0.0175, "mean_absolute_difference_as_percent_of_the_mean_size": null, "mean_absolute_difference_in_changes_between_members_as_percent_of_their_mean_size": 39.8}}}]}